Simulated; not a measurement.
{"formula": "NbSiP", "space_group": "I4/mmm", "property": "plasma frequency and Fermi velocity", "method": {"name": "r²SCAN", "program": "The DFT code and BoltzTraP2 26.3.1", "known_error": "In our tests on 28 metals, its plasma frequencies missed the measured ones by 13% in the median and were mostly too high, most of all in the magnets Fe and FeSn, at 1.7 and 2.6 times the measured."}, "notes": ["BoltzTraP2 interpolated the bands from 525 irreducible k-points. The sums over the Fermi surface are at 300 K, without spin–orbit coupling. The plasma frequency is Drude's, unscreened. All electrons are taken to have one mean free path λ, which isn't calculated. Correlations that make electrons heavier are left out."], "caution": "The crystal's structure or ground state is in some doubt; see the notes after the results.", "structure": {"cell": {"a": 3.429, "c": 16.185}, "sites": [["Nb", "4e", 0, 0, 0.1251], ["Si", "4d", 0, 0.5, 0.25], ["P", "4e", 0, 0, 0.4333]], "relaxed_in": "r²SCAN", "starting_structure": "a calculated one from the Alexandria database"}, "values": {"plasma_frequency_eV": 3.64, "rms_fermi_velocity_1e5_m_per_s": 4.51, "resistivity_times_mean_free_path_1e-16_ohm_m2": 18.6, "lowest_plasma_frequency_eV": 3.35, "highest_plasma_frequency_eV": 3.78, "resistivity_times_mean_free_path_along_best_axis_1e-16_ohm_m2": 18.5, "resistivity_times_mean_free_path_along_worst_axis_1e-16_ohm_m2": 19.0}, "ground_state": {"method": "r²SCAN", "program": "dft", "energy_above_hull_meV_per_atom": 106, "magnetic_order": "none"}, "notes_on_the_results": {"notes": ["The plasma frequency is 3.78 eV in the ab plane and 3.35 along c, with a root mean square of 3.64. On their own k-mesh, these sums have 0.40 states per eV and atom at the Fermi level.", "The resistivity times λ is 18.5 × 10⁻¹⁶ Ω m² in the ab plane and 19.0 along c, with a harmonic mean of 18.6.", "The remaining notes are on the crystal's structure and ground state.", "Another structure of this formula, one built by analogy with a form of NbSiAs, in space group P4/nmm, lies 90 meV per atom below the crystal."]}, "run_times": {"this_property": ["r²SCAN single point with band energies, 4 runs (6 atoms, 512 k-points): from 11 s (bands at 87 k-points) to 28 s (bands at 320 k-points) on 4 vCPUs (Intel Xeon), summing to 78 s.", "r²SCAN single point with band energies (6 atoms, 512 k-points, bands at 525 k-points): 5 s on 16 vCPUs (Intel Xeon).", "BoltzTraP2, band interpolation and Boltzmann transport, 3 runs (6 atoms, 4 bands): from 6 s (87 irreducible k-points) to 8 s (218 irreducible k-points) on 4 vCPUs (AMD EPYC), summing to 20 s.", "Together these used 7.9 vCPU-minutes."]}}